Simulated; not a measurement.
{"material": "In(101) on TaSi₂(0001) (C40 structure)", "family": "metal films on silicides and a germanide", "design": {"metal": "In(101)", "substrate": "TaSi2(0001)"}, "interface": "In(101) on TaSi₂(0001) (C40 structure)", "metal_structure": "body-centred tetragonal", "model": "A clean film on a clean face, at 0 K. It is strained to a common cell with at least six of its atoms to a layer, and never to a smaller one or a multiple of that, even where the two lattices match, so it usually meets the face at many different sites. The work of adhesion is the work to part them, or twice the metal's surface energy if that is less. The contact angle follows from it by the Young–Dupré equation.", "method": "r²SCAN+rVV10 with PAW at 450 eV, in the DFT code. The learned potential PET-MAD searched for the face's reconstruction and the film's placing, and DFT relaxed the lowest that it found, with the ceramic's lower half held and the film's outer layers rigid. There is no dipole correction. Each material's crystal and surface energy, and an insulator's band edges, were calculated once beforehand, and aren't among this design's timed runs.", "check_against_measurements": {"summary": "No measurement of wetting was found for these crystals, so the values are unchecked. On insulating oxides and halides, the same method's changes were 0.73 J/m² off, against 0.84 for predicting none.", "properties": {}}, "known_limit": "The work to part is the strained film's, while the metal's surface energy is the unstrained one. The contact angle, the cap on the work of adhesion and any interface energy therefore mix the two, and may be biased where the strain changes the film's area by over 5%, as it does in this cell. The size of that bias wasn't calculated.", "work_of_adhesion_J_per_m2": 1.03, "work_to_part_J_per_m2": 2.0, "work_to_part_before_sides_relax_J_per_m2": 2.18, "work_to_part_by_PET_MAD_J_per_m2": 1.62, "given_back_as_sides_relax_J_per_m2": {"film": 0.06, "ceramic": 0.11}, "contact_angle_degrees": 0, "metal_surface_energy_J_per_m2": 0.52, "ceramic_surface_energy_mean_of_both_faces_J_per_m2": 2.76, "first_layer_above_highest_ceramic_atom_angstrom": 2.37, "first_layer_to_nearest_ceramic_atom": {"In–Ta": {"least_angstrom": 2.9, "mean_angstrom": 3.14, "film_atoms": 9, "film_atoms_near_the_least": 6, "near_means_within_angstrom": 0.35}, "In–Si": {"least_angstrom": 2.63, "mean_angstrom": 2.81, "film_atoms": 9, "film_atoms_near_the_least": 6, "near_means_within_angstrom": 0.35}}, "in_the_top_angstrom_of_a_cell_of_the_bare_face": "2 Si and 1 Ta", "area_angstrom2": 78.7, "film_principal_strains": [-0.0157, -0.0647], "angle_as_laid_between_film_shortest_in_plane_bond_and_face_shortest_repeat_degrees": 0.0, "k_mesh": [3, 3, 1], "crystals": ["TaSi₂ is indexed in P6422, with a = 4.767 Å, c = 6.556 Å, as DFT relaxed it. It started from the Crystallography Open Database's entry 1532207, which PET-MAD relaxed first."], "structure_relaxed_by_PET_MAD": {"cell_angstrom": [[9.533, 0.0, 0.0], [-4.767, 8.256, 0.0], [0.0, 0.0, 33.373]], "elements": ["Ta", "Ta", "Ta", "Ta", "Si", "Si", "Si", "Si", "Si", "Si", "Si", "Si", "Ta", "Ta", "Ta", "Ta", "Si", "Si", "Si", "Si", "Si", "Si", "Si", "Si", "Ta", "Ta", "Ta", "Ta", "Si", "Si", "Si", "Si", "Si", "Si", "Si", "Si", "Ta", "Ta", "Ta", "Ta", "Si", "Si", "Si", "Si", "Si", "Si", "Si", "Si", "Ta", "Ta", "Ta", "Ta", "Si", "Si", "Si", "Si", "Si", "Si", "Si", "Si", "Ta", "Ta", "Ta", "Ta", "Si", "Si", "Si", "Si", "Si", "Si", "Si", "Si", "In", "In", "In", "In", "In", "In", "In", "In", "In", "In", "In", "In", "In", "In", "In", "In", "In", "In", "In", "In", "In", "In", "In", "In", "In", "In", "In", "In", "In", "In", "In", "In", "In", "In", "In", "In"], "positions_angstrom": [[2.385, 0.001, 5.676], [0.001, 4.129, 5.676], [7.151, 0.001, 5.676], [4.768, 4.129, 5.676], [0.022, 1.412, 5.501], [-2.362, 5.54, 5.501], [4.788, 1.412, 5.501], [2.405, 5.54, 5.501], [2.365, 2.716, 5.5], [-0.019, 6.844, 5.5], [7.131, 2.716, 5.5], [4.748, 6.844, 5.5], [-1.191, 2.064, 7.782], [-3.574, 6.192, 7.782], [3.576, 2.064, 7.782], [1.192, 6.192, 7.782], [1.261, 3.483, 7.76], [-1.122, 7.611, 7.76], [6.027, 3.483, 7.76], [3.644, 7.611, 7.76], [1.124, 0.645, 7.76], [-1.26, 4.773, 7.76], [5.89, 0.645, 7.76], [3.507, 4.773, 7.76], [1.192, 2.064, 9.962], [-1.192, 6.192, 9.962], [5.958, 2.064, 9.962], [3.575, 6.192, 9.962], [3.632, 0.655, 9.962], [1.249, 4.783, 9.962], [8.399, 0.655, 9.962], [6.016, 4.783, 9.962], [-1.249, 3.473, 9.962], [-3.632, 7.601, 9.962], [3.518, 3.473, 9.962], [1.134, 7.601, 9.962], [2.378, -0.004, 12.162], [-0.003, 4.124, 12.16], [7.149, -0.006, 12.156], [4.766, 4.121, 12.16], [0.005, 1.304, 12.145], [-2.381, 5.436, 12.15], [4.77, 1.307, 12.142], [2.392, 5.432, 12.139], [2.38, 2.81, 12.142], [-0.008, 6.943, 12.139], [7.14, 2.815, 12.149], [4.768, 6.936, 12.147], [-1.198, 2.059, 14.305], [-3.582, 6.174, 14.325], [3.576, 2.058, 14.311], [1.187, 6.179, 14.289], [1.254, 3.431, 14.328], [-1.136, 7.578, 14.337], [6.014, 3.462, 14.361], [3.637, 7.573, 14.33], [1.123, 0.654, 14.354], [-1.262, 4.789, 14.342], [5.894, 0.667, 14.332], [3.507, 4.784, 14.339], [1.183, 2.047, 16.536], [-1.163, 6.191, 16.51], [5.956, 2.032, 16.515], [3.533, 6.193, 16.506], [3.523, 0.65, 16.486], [1.18, 4.747, 16.461], [8.379, 0.646, 16.466], [5.944, 4.768, 16.593], [-1.212, 3.477, 16.515], [-3.564, 7.574, 16.524], [3.603, 3.48, 16.517], [1.185, 7.586, 16.467], [7.465, 5.6, 19.209], [5.876, 8.395, 19.151], [4.367, 5.593, 19.22], [4.357, 11.104, 19.082], [2.672, 8.383, 18.977], [10.71, 5.702, 18.976], [1.163, 11.158, 19.309], [9.142, 8.334, 19.028], [7.532, 11.048, 19.067], [1.176, 11.088, 22.207], [4.353, 5.578, 22.16], [-2.013, 11.092, 22.102], [2.758, 8.332, 22.104], [1.169, 5.575, 22.048], [4.337, 11.094, 22.114], [-0.428, 8.348, 22.123], [7.535, 5.604, 22.157], [5.93, 8.341, 22.175], [2.791, 13.826, 25.174], [5.968, 8.322, 25.174], [-0.387, 13.826, 25.174], [4.38, 11.074, 25.174], [2.791, 8.322, 25.174], [5.968, 13.826, 25.174], [1.202, 11.074, 25.174], [9.146, 8.322, 25.174], [7.557, 11.074, 25.174], [5.814, 6.399, 27.873], [4.225, 9.151, 27.873], [2.636, 6.399, 27.873], [2.636, 11.903, 27.873], [1.048, 9.151, 27.873], [8.992, 6.399, 27.873], [-0.541, 11.903, 27.873], [7.403, 9.151, 27.873], [5.814, 11.903, 27.873]]}, "structure_relaxed_by_DFT": {"cell_angstrom": [[9.533, 0.0, 0.0], [-4.767, 8.256, 0.0], [0.0, 0.0, 33.373]], "elements": ["Ta", "Ta", "Ta", "Ta", "Si", "Si", "Si", "Si", "Si", "Si", "Si", "Si", "Ta", "Ta", "Ta", "Ta", "Si", "Si", "Si", "Si", "Si", "Si", "Si", "Si", "Ta", "Ta", "Ta", "Ta", "Si", "Si", "Si", "Si", "Si", "Si", "Si", "Si", "Ta", "Ta", "Ta", "Ta", "Si", "Si", "Si", "Si", "Si", "Si", "Si", "Si", "Ta", "Ta", "Ta", "Ta", "Si", "Si", "Si", "Si", "Si", "Si", "Si", "Si", "Ta", "Ta", "Ta", "Ta", "Si", "Si", "Si", "Si", "Si", "Si", "Si", "Si", "In", "In", "In", "In", "In", "In", "In", "In", "In", "In", "In", "In", "In", "In", "In", "In", "In", "In", "In", "In", "In", "In", "In", "In", "In", "In", "In", "In", "In", "In", "In", "In", "In", "In", "In", "In"], "positions_angstrom": [[2.385, 0.001, 5.676], [0.001, 4.129, 5.676], [7.151, 0.001, 5.676], [4.768, 4.129, 5.676], [0.022, 1.412, 5.501], [-2.362, 5.54, 5.501], [4.788, 1.412, 5.501], [2.405, 5.54, 5.501], [2.365, 2.716, 5.5], [-0.019, 6.844, 5.5], [7.131, 2.716, 5.5], [4.748, 6.844, 5.5], [-1.191, 2.064, 7.782], [-3.574, 6.192, 7.782], [3.576, 2.064, 7.782], [1.192, 6.192, 7.782], [1.261, 3.483, 7.76], [-1.122, 7.611, 7.76], [6.027, 3.483, 7.76], [3.644, 7.611, 7.76], [1.124, 0.645, 7.76], [-1.26, 4.773, 7.76], [5.89, 0.645, 7.76], [3.507, 4.773, 7.76], [1.192, 2.064, 9.962], [-1.192, 6.192, 9.962], [5.958, 2.064, 9.962], [3.575, 6.192, 9.962], [3.632, 0.655, 9.962], [1.249, 4.783, 9.962], [8.399, 0.655, 9.962], [6.016, 4.783, 9.962], [-1.249, 3.473, 9.962], [-3.632, 7.601, 9.962], [3.518, 3.473, 9.962], [1.134, 7.601, 9.962], [2.382, 0.002, 12.152], [0.001, 4.129, 12.15], [7.154, -0.002, 12.146], [4.77, 4.125, 12.154], [0.009, 1.308, 12.156], [-2.381, 5.442, 12.159], [4.775, 1.31, 12.152], [2.397, 5.432, 12.146], [2.38, 2.813, 12.149], [-0.008, 6.949, 12.145], [7.139, 2.824, 12.158], [4.768, 6.941, 12.16], [-1.195, 2.069, 14.324], [-3.574, 6.182, 14.357], [3.589, 2.072, 14.33], [1.192, 6.188, 14.301], [1.264, 3.448, 14.332], [-1.117, 7.605, 14.344], [6.023, 3.484, 14.382], [3.636, 7.595, 14.343], [1.128, 0.647, 14.366], [-1.257, 4.791, 14.346], [5.9, 0.662, 14.34], [3.51, 4.784, 14.353], [1.191, 2.058, 16.509], [-1.148, 6.208, 16.482], [5.965, 2.037, 16.5], [3.54, 6.209, 16.487], [3.483, 0.662, 16.526], [1.18, 4.735, 16.483], [8.404, 0.657, 16.508], [5.94, 4.776, 16.702], [-1.208, 3.511, 16.555], [-3.544, 7.576, 16.582], [3.634, 3.505, 16.572], [1.206, 7.599, 16.518], [7.452, 5.644, 19.169], [5.849, 8.421, 19.138], [4.327, 5.598, 19.207], [4.353, 11.11, 19.035], [2.665, 8.391, 18.928], [10.696, 5.754, 18.904], [1.177, 11.184, 19.277], [9.164, 8.362, 18.957], [7.528, 11.041, 19.035], [1.154, 11.077, 22.194], [4.333, 5.596, 22.156], [-2.012, 11.095, 22.045], [2.745, 8.342, 22.053], [1.157, 5.573, 21.921], [4.327, 11.098, 22.052], [-0.432, 8.335, 22.064], [7.518, 5.59, 22.137], [5.923, 8.337, 22.143], [2.8, 13.823, 25.124], [5.978, 8.319, 25.124], [-0.378, 13.823, 25.124], [4.389, 11.071, 25.124], [2.8, 8.319, 25.124], [5.978, 13.823, 25.124], [1.211, 11.071, 25.124], [9.156, 8.319, 25.124], [7.567, 11.071, 25.124], [5.824, 6.395, 27.823], [4.235, 9.147, 27.823], [2.646, 6.395, 27.823], [2.646, 11.899, 27.823], [1.057, 9.147, 27.823], [9.001, 6.395, 27.823], [-0.532, 11.899, 27.823], [7.412, 9.147, 27.823], [5.824, 11.899, 27.823]]}, "work_of_adhesion_is_capped": "The calculated work to part is larger than the metal's own work of cohesion, so the work of adhesion is the latter. The work to part is the interface's, and a margin of under about 0.1 J/m² doesn't settle which would break first.", "run_times": ["search of a film's placings with PET-MAD (108 atoms): 73 s on 16 vCPUs (Intel Xeon).", "r²SCAN+rVV10 relaxation of a slab, 5 runs (36 to 108 atoms): 29 to 316 s each on 16 vCPUs (AMD EPYC)."]}